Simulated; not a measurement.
{"formula": "Sr2LaIn3", "space_group": "Cmmm", "property": "optical response and colour of a metal", "method": {"name": "r²SCAN", "program": "dft", "known_error": "In our tests on 21 metals, its reflectance near 633 nm missed the measured one by 4 percentage points in the median, but by 19 to 28 in copper, TiN and AuAl₂, and in an earlier test by 38 in VN."}, "notes": ["The spectrum is that of independent particles, without local fields or spin–orbit coupling. The free electrons' damping isn't calculated, but taken as 0.1 eV. The transitions between bands are smeared by 0.1 eV, and their lifetimes, which would smooth peaks and dips, are left out.", "A reflectance is a flat surface's at normal incidence, and the colour is that of its mirror reflection in daylight. They and ε are means over polarisations. The film is free-standing and has that mean ε, and the sunlight is AM1.5G. The sphere is far smaller than the wavelength, and a value for a range is a mean over photon energy.", "r²SCAN misplaces the f levels of La, so the transitions from or to them are unreliable.", "The lowest plasmon is taken as the first energy at which ε₁ rises through zero with an ε₂ under 2, or under 5 if that zero is sharp. The strongest peak of energy loss can lie far higher. Over 8 eV ε₁ often grazes zero, so the plasmon can be many eV wide, and another zero could have counted. Its energy hasn't been tested against measurement."], "structure": {"cell": {"a": 5.678, "b": 17.08, "c": 8.047}, "sites": [["Sr", "2a", 0, 0, 0], ["Sr", "2d", 0, 0, 0.5], ["Sr", "4i", 0, 0.3333, 0], ["La", "4j", 0, 0.3397, 0.5], ["In", "4l", 0, 0.5, 0.2485], ["In", "8n", 0, 0.1708, 0.2606]], "relaxed_in": "r²SCAN", "starting_structure": "a calculated one from the Alexandria database"}, "values": {"unscreened_plasma_energy_of_free_electrons_eV": 3.52, "least_unscreened_plasma_energy_over_polarisations_eV": 3.16, "polarisation_of_plasmon_and_onset": "along c", "lowest_plasmon_eV": 10.3, "interband_onset_eV": null, "reflectance_percent": {"450 nm": 61, "550 nm": 63, "633 nm": 64, "650 nm": 63}, "permittivity_at_633_nm": {"ε1": -9.1, "ε2": 21}, "interband_ε2": {"0.5 eV": 66, "0.75 eV": 30, "1 eV": 22, "1.25 eV": 20, "1.5 eV": 24, "2 eV": 20, "3 eV": 6.8, "5 eV": 3.8}, "plasmonic_quality_−ε1/ε2_at_633_nm": 0.43, "colour_CIELAB": {"L*": 83, "a*": 1, "b*": 2, "C*": 2}, "sunlight_absorbed_by_an_opaque_piece_percent": 38, "daylight_through_a_10_nm_film_percent": 27, "width_of_hyperbolic_range_eV": 0.0, "absorption_of_a_small_sphere_in_water_um2_per_um3": {"400 to 700 nm": 22, "700 to 1350 nm": 6.0}, "mean_interband_ε2_from_800_to_2500_nm": 28}, "ground_state": {"method": "r²SCAN", "program": "dft", "energy_above_hull_meV_per_atom": 26, "magnetic_order": "none"}, "notes_on_the_results": {"notes": ["The free electrons' plasma energy is 3.52 eV (3.2 along a, 3.6 along b and 3.8 along c). The plasmon is given for light polarised along c, where the crystal conducts best. That polarisation's ε₁ first rises through zero at 1.35 eV, but with an ε₂ of 19 that is too damped to count as a plasmon. The lowest zero that is sharp, or has little loss, is the plasmon at 10.30 eV.", "Up to 8 eV, the mean ε₂ of the transitions between bands has a local peak of 26 at 1.7 eV. For light polarised along c, the ε₂ of the transitions between bands is already over 1 at 0.3 eV, the lowest energy that is looked at, so no onset is given. A clear window, in which it stays under 1 just above the plasmon, is looked for only where the plasmon lies under 5 eV.", "The absorption of a small sphere of it in water has no strong, clear peak between 0.5 and 5 eV, but rises to 112 μm² per μm³ by 5 eV. The sphere's plasmon needs ε₁ near −3.5 and a small ε₂.", "From 1.55 eV to 1.66 eV, ε₁ is negative for one polarisation and positive for another, and that is the widest of several such stretches. But to count as hyperbolic it has to be larger in size than ε₂ in both, and no such range is 0.05 eV wide. Within that stretch it comes nearest at 1.60 eV, where ε is −1.3 + 27i along a, −1.1 + 27i along b and 1.2 + 23i along c."]}, "run_times": {"this_property": ["r²SCAN single point with independent-particle optics (12 atoms, 160 k-points, 80-point k-mesh for the optics, 220 bands, k·p interpolation between the k-points): 3.2 min on 4 vCPUs (AMD EPYC)."]}}